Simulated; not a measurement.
{"film": "amorphous In–Ga–Zn oxide (In:Ga:Zn = 5:1:3)", "defect": "one added H", "method": "Plane-wave PAW DFT in VASP 6.6.1, with the potentials In_d, Ga_d_GW, Zn, O and H, at 450 eV, in a periodic amorphous cell of about 72 metal atoms, made self-consistent at the one k-point (¼, ¼, ¼). Each run begins with a rough one in PBEsol, which in a charged cell gives a BRMIX warning, as it starts from neutral atoms. Every run is a single point at a structure that r²SCAN relaxed in our DFT code, in a cell that a learned potential had quenched. A defect's structure is a minimum from a search about one site. It needn't be the lowest there, nor its charge the stable one. The cell has one defect for about 100 O, and a uniform background cancels any charge. Its O are matched to the perfect film's by the least movement, which also names any vacant site, and a distance from the defect is from the nearest of that site and its H. r²SCAN and LAK are meta-GGAs, and HSE06 is a screened hybrid. A quadrupole coupling, as NMR sees it, is C_Q = eQV_zz/h, where V_zz is the largest principal value in size of the electric field gradient at the nucleus, with the atoms at rest and no spin. η is that tensor's asymmetry, from 0 to 1, and near 1 the sign of C_Q means little. Q is 2.85783 for ²H, −25.58 for ¹⁷O, 772 for ¹¹⁵In, 107 for ⁷¹Ga and 122 for ⁶⁷Zn, in mb (Pyykkö, Mol. Phys. 116, 1328, 2018), the last good to 8%. The cores are frozen, so their polarisation is left out. The atoms described are any H, any hydroxyl's O, the nearest metal to any H on metal and, where electrons are trapped, the nearby metal or pair of metals whose spheres gain most s electrons in r²SCAN. Beside an H, those must also match the metals that hold the electrons in our DFT code. If that leaves no O or no metal, the most changed one is added, which is that within 4 Å whose 1s level the defect moves most, up or down. In, Ga and Zn count as bonded to O within 2.65, 2.35 and 2.5 Å, and to H within 2.45, 2.2 and 2.25, and H to O within 1.3.", "film's_making": "The film is modelled by 6 cubic, periodic and stoichiometric cells of 168 atoms, with no surface and no hydrogen of their own. A learned potential cooled each from a melt, at 10 K/ps from 1,900 to 700 K, at no pressure. 2 more of this film's cells were dropped for beginning to crystallise. r²SCAN relaxed the cells to zero pressure, though a cube keeps a shear stress of about 1 GPa, and aged them: it put a vacancy (neutral, and +2) or a proton at each O, or a hydride beside each metal atom, relaxed, undid that and relaxed again, and kept any form that was over 0.04 eV lower with no O–O or metal–metal bond. A wider search can still find lower ones. A sputtered or ALD film isn't made so, and its structure may differ.", "known_errors": "Against PySCF's r²SCAN with all electrons in 11 small molecules, the gradients at In, Ga and Zn were on average 10 to 12% too small with the usual potentials, and 2 to 4% with semicore ones, which free the next s and p shells. With either they were about 4% too small at O, and 3% too large at H. In four cells of amorphous InGaZnO₄, semicore potentials raised In's by 10%, Ga's by 9% and Zn's by 4%. No value here is corrected for that. In five defects' cells with the usual potentials, a cutoff of 600 eV or four k-points moved an element's in r²SCAN by under 1% on average. No larger cell was tried, and no second code has repeated a film.", "lab_check": "Against seven measured couplings of Zn, Ga and O in crystalline oxides and hydroxides, r²SCAN's median miss was 20%, which misses our bar of 15%, LAK's 20% and HSE06's 18%. r²SCAN's were 20 to 26% too small at three Ga, 43% at the one Zn, and up to 17% too large at three O. With semicore potentials, which we tried afterwards, its median miss was 18%. We found none at In or H, or in a film.", "series": "Quadrupole couplings: added H atoms in amorphous In–Ga–Zn oxide (In:Ga:Zn = 5:1:3)", "cell": {"name": "cell 3, site 105", "atoms_with_no_defect": "In40 Ga8 Zn24 O96", "side_Å": 12.96, "film's_density_g/cm³": 6.31}, "charge": "−1", "hydrogen_is": "H on metal", "atoms_within_4_Å_of_the_defect_or_described_below,_by_their_numbers_in_this_cell,_xyz_in_Å": "H 168: 0.00 0.00 0.00; In 19: -0.57 -1.39 -0.96; Zn 66: -1.52 0.97 0.48; O 87: 0.00 2.28 1.00; O 110: 1.63 0.33 1.93; O 79: -2.31 0.07 -1.10; O 82: 1.82 0.84 -1.64; O 152: -0.35 -2.26 1.26; In 4: 1.97 1.86 0.18; Zn 70: 0.34 -1.03 2.54; O 105: -2.16 0.23 2.19; O 81: -0.28 -0.76 -3.12; O 86: 0.96 -2.92 -1.22; Zn 55: 1.32 -3.24 0.66; Zn 57: -2.02 0.28 -3.09; O 142: -1.79 -2.96 -1.59; O 74: -2.70 2.65 0.51; In 23: 1.08 1.91 3.15; In 18: 1.03 0.97 -3.59; Zn 60: 3.36 -0.41 1.86; O 153: 2.87 -2.26 1.49; Ga 40: -1.04 3.78 0.77", "about_this_form": ["This form came from a search for H on metal, which usually isn't the lowest at this charge: in r²SCAN a hydroxyl beside a metal–metal bond is often lower."], "nuclei": [{"nucleus": "²H of atom 168", "is": "an H on metal", "neighbours_(and_how_many_O_each_metal_has)": "In at 1.78 Å (5 O), Zn at 1.86 Å (4 O); nearest O at 2.48 and 2.55 Å", "C_Q_MHz": {"r²SCAN": 0.047, "LAK": 0.049, "HSE06": 0.047}, "η": {"r²SCAN": 0.57, "LAK": 0.56, "HSE06": 0.61}}, {"nucleus": "¹⁷O of atom 79", "is": "the most changed O within 4 Å", "neighbours_(and_how_many_O_each_metal_has)": "Zn at 1.98 Å (4 O), Zn at 2.02 Å (5 O), In at 2.14 Å (6 O), In at 2.28 Å (5 O)", "from_the_defect_Å": 2.56, "in_the_perfect_film": "Zn at 1.92 Å (4 O), Zn at 2.11 Å (5 O), In at 2.13 Å (5 O), In at 2.31 Å (6 O)", "moved_from_there_Å": 0.26, "in_the_perfect_film_in_r²SCAN": {"C_Q_MHz": -3.01, "η": 1.0}, "C_Q_MHz": {"r²SCAN": 1.7, "LAK": 1.49, "HSE06": 1.83}, "η": {"r²SCAN": 0.24, "LAK": 0.37, "HSE06": 0.19}}, {"nucleus": "¹¹⁵In of atom 19", "is": "the nearest metal to an H on metal", "neighbours": "O at 2.09, 2.18, 2.27, 2.28 and 2.40 Å; H at 1.78 Å; nearest metal Zn at 2.92 Å", "from_the_defect_Å": 1.78, "in_the_perfect_film": "O at 2.08, 2.11, 2.13, 2.21 and 2.24 Å; nearest metal Zn at 3.06 Å", "moved_from_there_Å": 0.12, "in_the_perfect_film_in_r²SCAN": {"C_Q_MHz": -198, "η": 0.42}, "C_Q_MHz": {"r²SCAN": -358, "LAK": -358, "HSE06": -379}, "η": {"r²SCAN": 0.58, "LAK": 0.57, "HSE06": 0.58}}], "other_atoms_within_4_Å": {"columns": "the atom (and its neighbours), its distance from the defect in Å, C_Q in MHz in the perfect film in r²SCAN, the same here in r²SCAN, LAK and HSE06, and η here in r²SCAN", "rows": ["Zn 66 (4 O and 1 H, was 4 O) 1.86 16.2 -10.8 -10.9 -11.2 0.26", "O 87 (In2GaZn) 2.48 3.12 -2.83 -2.72 -3.02 0.54", "O 110 (In2Zn2) 2.55 0.64 1.07 0.86 1.22 0.09", "O 82 (In3) 2.59 -3.12 4.90 4.59 5.17 0.73", "O 152 (In2Zn2) 2.61 -2.79 2.58 2.44 2.72 0.62", "In 4 (6 O) 2.72 -168 -192 -189 -202 0.22", "Zn 70 (4 O) 2.76 23.2 -25.7 -26.0 -26.6 0.95", "O 105 (GaZn2) 3.09 4.31 4.94 4.72 5.03 0.30", "O 81 (In3Zn) 3.23 1.60 1.71 1.56 1.87 0.69", "O 86 (In2Zn2) 3.31 1.96 -1.74 -1.66 -1.76 0.78", "Zn 55 (4 O) 3.56 -23.5 -20.5 -20.7 -21.3 0.17", "Zn 57 (5 O) 3.70 21.0 19.3 19.8 19.4 0.39", "O 142 (In3) 3.81 4.73 4.94 4.54 5.22 0.23", "O 74 (InGaZn2) 3.82 2.19 2.40 -2.27 2.54 0.90", "In 23 (6 O) 3.84 269 247 244 260 0.79", "In 18 (6 O) 3.86 198 182 179 194 0.95", "Zn 60 (4 O) 3.86 23.5 23.3 23.8 23.9 0.53", "O 153 (Zn4) 3.95 3.21 3.25 3.08 3.34 0.74", "Ga 40 (5 O) 4.00 -24.8 -25.5 -25.7 -26.3 0.28"]}, "run_times": ["r²SCAN ground state, with core levels and field gradients, in VASP, 2 runs (168 to 169 atoms): 543 to 682 s each on 16 vCPUs (Intel Xeon).", "LAK ground state, with core levels and field gradients, in VASP (169 atoms): 2,037 s on 16 vCPUs (AMD EPYC).", "HSE06 ground state, with core levels and field gradients, in VASP (169 atoms): 2,741 s on 16 vCPUs (Intel Xeon)."]}